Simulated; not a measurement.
{"material": "A free film of rock salt (Fm-3m) ZnO with (110) faces, 10 layers of cations thick, in a 2×2 cell, at its crystal's own lattice, with 5 × (H2O taken up) on each face of the cell", "series": ["A free film of a compound in the phase rock salt (Fm-3m) with (110) faces, 10 layers of cations thick, in a 2×2 cell, at its crystal's own lattice, with 5 × (H2O taken up) on each face of the cell. What changes is the compound.", "A free film of rock salt (Fm-3m) ZnO with (110) faces, 10 layers of cations thick, in a 2×2 cell, at its crystal's own lattice, with n × (H2O taken up) on each face of the cell. What changes is the number n.", "A free film of rock salt (Fm-3m) ZnO with (110) faces, 10 layers of cations thick, in a 2×2 cell, at its crystal's own lattice, with both faces ended alike. What changes is the ending."], "method": "Plane-wave PAW DFT in VASP 6.6.1, with static nuclei and a 600 eV cutoff, on a neutral periodic film of Zn40O50H20 with 14 Å of vacuum and a dipole correction. It was cut from the crystal's r²SCAN+rVV10 structure (indexed on a cell of 4.259, 4.259 and 4.259 Å at 90.0°, 90.0° and 90.0°), with a face of 6.024 × 8.519 Å at 90.0°. Energies are on a 2×2 k-mesh that is shifted off Γ. Levels are on a 3×2 one with Γ, which can miss a band's edge, and so are HSE06's energies, as differences from r²SCAN+rVV10's. One-shot HSE06 is HSE06's energy and levels on r²SCAN+rVV10's orbitals, without self-consistency. There is no vibrational energy, substrate or electrode. The learned potential PET-MAD, with an electrostatic term of ours, relaxed 909 arrangements of a face on 1 cut of the crystal, with the inside held, and then 48 whole films. It also relaxed 4 starts made from the forms that like films take at another thickness or strain, in a smaller cell or in a like compound. With steps from PET-MAD, r²SCAN+rVV10 relaxed 6 structures, and this is the lowest that keeps the phase. The others ended +0.00, +0.02, +0.02, +0.03 and +0.05 eV from it. No larger cell was searched, and no other phase unless this film or a like one fell into it. Its cations were cut only as they can be in the face's smallest cell. Every atom was free, with no symmetry. The other functionals' values are single points on that structure and on its crystal's. By our own marks, a film keeps its phase if at most a twentieth of its middle layers' bonds break, as few are new, and as vectors they lie within 0.35 Å of the crystal's on average. A bond that moves by over 1.2 Å counts as broken.", "known_errors": ["r²SCAN+rVV10's adsorption energies of water, with no vibrations, against 10 heats measured on oxides' powders: 39% off on average (our mark is 25%), and 10 are too large in size; the changes between them are 59% off (mark 50%), and 26 of 33 go the right way. This missed our marks.", "r²SCAN+rVV10's adsorption energies of water and ammonia, with no vibrations, against 6 from thermal desorption off single faces of TiO2 and MgO: 24% off on average (our mark is 25%), and 5 are too large in size; the changes between them are 40% off (mark 50%), and 6 of 6 go the right way. This met our marks.", "r²SCAN+rVV10's surface energies with water, against 7 measured on powders: 62% off on average (our mark is 25%), and 0 are too large in size; the changes between them are 92% off (mark 50%), and 13 of 17 go the right way. This missed our marks.", "The crystals' ionisation energies in HSE06, one-shot or self-consistent, against 9 from photoemission on oxides and GaN: 7% off on average (our mark is 10%), and 3 are too large in size; the changes between them are 71% off (mark 50%), and 24 of 27 go the right way. This missed our marks.", "A search with twice the effort, from another seed, found a lower form, by over 0.02 J/m², in 3 of 34 films with an ending or moved ions that keep their phase. The largest gain was 0.09 J/m², or 8% of their mean surface energy.", "The records give the forms so found, but a film with no such start may have missed as much.", "With hydrogen on the faces, the levels depend on which of several nearly tied arrangements is lowest. In 33 of our first 94 watered films with several forms, those within 0.1 eV of each other differed by over 0.5 eV in the vacuum's step, and by up to 1.9 eV, or 30% of an ionisation energy.", "In PBEsol, Quantum ESPRESSO's energies for each area differ from VASP's by 1.1% on average, in 82 of our bare films.", "On average over the 27 of our bare ZnO films that had both, one-shot HSE06 differs from self-consistent HSE06 by 0.4% in the energy for each area, +0.32 eV (+5.0%) in the ionisation energy and +0.09 eV (+3.4%) in the gap."], "doubts": ["Some of these results are doubtful; see the notes after them."], "thickness_at_the_crystal's_density_nm": 1.51, "r²SCAN+rVV10_phase": "Of the 144 bonds that its middle has as cut, it has broken 0, and it has made 0 new. As vectors they lie 0.02 Å from the crystal's. The coordination there is 6.0. So it keeps its phase.", "energies": {"about": "The film's energy over that of its crystal and the gases, for the area of its two faces, so it's their mean. The cell takes up 10 H2O, as free molecules at 0 K.", "surface_energy_J_per_m2": {"r²SCAN+rVV10": -0.458, "r²SCAN": -0.497, "PBEsol": -0.503, "LDA": -0.932, "one-shot HSE06": -0.382}, "the_compound's_usual_phase": "wurtzite (P6₃mc)", "the_film's_energy_over_that_phase's_crystal_and_the_gases_meV_per_cation": {"r²SCAN+rVV10": 74.7, "r²SCAN": 123.8, "PBEsol": 145.9, "LDA": 67.4, "one-shot HSE06": 195.5}, "its_own_crystal's_part_of_that_meV_per_cation": {"r²SCAN+rVV10": 148.0, "r²SCAN": 203.3, "PBEsol": 226.5, "LDA": 216.6, "one-shot HSE06": 256.7}, "coverage": "9.74 × (H2O taken up) per nm²", "energy_of_the_change_from_the_bare_film_eV": {"for": "each (H2O taken up)", "r²SCAN+rVV10": -1.587, "r²SCAN": -1.444, "PBEsol": -1.353, "LDA": -1.767, "one-shot HSE06": -1.291, "methods_agree_on_the_sign": "yes"}}, "r²SCAN+rVV10_stress": {"about": "The film's stress beyond its crystal's, as the mean of its two faces. It's positive where a face would shrink, and x is along the cell's first axis.", "surface_stress_N_per_m": {"xx": -2.48, "yy": -1.57, "xy": 0.41}}, "levels_eV": {"the_top's_vacuum_over_the_bottom's": {"r²SCAN+rVV10": -0.01, "r²SCAN": -0.01, "PBEsol": -0.01, "LDA": -0.01}, "about_the_edges": "Against the vacuum beside each face. The film's own edges are its last filled and first empty levels, wherever in the film they lie. The crystal's edges are those of the bulk, placed by the mean potential at the middle layers' cations, so they leave out surface states and confinement.", "the_film's_own_edges": {"r²SCAN+rVV10": {"top": {"ionisation_energy": 5.34, "electron_affinity": 3.37}, "bottom": {"ionisation_energy": 5.35, "electron_affinity": 3.37}, "gap": 1.98}, "one-shot HSE06": {"top": {"ionisation_energy": 6.34, "electron_affinity": 3.14}, "bottom": {"ionisation_energy": 6.35, "electron_affinity": 3.15}, "gap": 3.2}}, "the_crystal's_edges": {"r²SCAN+rVV10": {"top": {"ionisation_energy": 5.29, "electron_affinity": 3.73}, "bottom": {"ionisation_energy": 5.3, "electron_affinity": 3.74}, "gap": 1.56}, "one-shot HSE06": {"top": {"ionisation_energy": 6.3, "electron_affinity": 3.53}, "bottom": {"ionisation_energy": 6.31, "electron_affinity": 3.53}, "gap": 2.78}}, "change_in_the_crystal's_ionisation_energy_from_the_bare_film_as_the_faces'_mean": {"r²SCAN+rVV10": -0.31, "one-shot HSE06": -0.31, "methods_agree_on_the_sign": "yes"}}, "r²SCAN+rVV10_structure": {"about": "Coordinations are Hoppe's effective ones, with their weighted bond lengths. An anion's charge is Bader's, with its hydrogens'. A face's anions are those down to 1.2 Å under its outer layer of cations.", "space_group_within_0.05_A": "P1", "its_cut_leaves_two_like_faces": true, "the_crystal": {"coordination": 6.0, "bond_A": 2.13, "bader_charge_e": 1.32, "anions": ["4 O on 6 cations at 2.13 Å, -1.32 e"]}, "layers_of_cations_from_the_top": {"coordination": [5.1, 5.9, 6.0, 6.0, 6.0, 6.0, 6.0, 6.0, 5.9, 5.1], "bond_A": [2.067, 2.109, 2.125, 2.13, 2.13, 2.13, 2.13, 2.125, 2.108, 2.068], "bader_charge_e": [1.34, 1.34, 1.32, 1.32, 1.32, 1.32, 1.32, 1.32, 1.34, 1.34]}, "spacings_between_them_A": [1.661, 1.447, 1.534, 1.491, 1.518, 1.491, 1.535, 1.447, 1.661], "their_changes_from_the_crystal's_percent": [10.3, -3.9, 1.9, -1.0, 0.8, -1.0, 1.9, -3.9, 10.3], "each_face's_anions_and_any_foreign_ones_inside": {"top": ["4 OH on 2 cations at 2.01 Å, -0.68 e", "4 OH on 4 cations at 2.14 Å, -0.68 e", "1 OH2 on 0 cations, -0.02 e"], "bottom": ["4 OH on 2 cations at 2.01 Å, -0.68 e", "4 OH on 4 cations at 2.14 Å, -0.68 e", "1 OH2 on 0 cations, -0.02 e"]}, "cell_A": [[6.024, 0.0, 0.0], [0.0, 8.519, 0.0], [0.0, 0.0, 32.9]], "fractional_positions": {"O": "0.6995 0.9923 0.7870; 0.5091 0.7529 0.7507; 0.0133 0.7870 0.7494; 0.5631 0.2847 0.7487; 0.0538 0.2866 0.7468; 0.2362 0.0060 0.7055; 0.7386 0.0029 0.7035; 0.2357 0.5092 0.7031; 0.7384 0.5103 0.7029; 0.4931 0.7524 0.6605; 0.9945 0.7526 0.6604; 0.4892 0.2483 0.6601; 0.9888 0.2498 0.6585; 0.2521 0.9999 0.6146; 0.7512 0.5013 0.6145; 0.7517 0.9992 0.6143; 0.2527 0.5009 0.6143; 0.5027 0.2502 0.5688; 0.5016 0.7503 0.5687; 0.0020 0.7500 0.5686; 0.0030 0.2503 0.5684; 0.7509 0.0002 0.5229; 0.2509 0.0001 0.5229; 0.7509 0.5001 0.5228; 0.2511 0.5001 0.5228; 0.5006 0.2499 0.4772; 0.5010 0.7501 0.4772; 0.0007 0.2499 0.4771; 0.0009 0.7501 0.4770; 0.7524 0.9999 0.4315; 0.7515 0.4997 0.4313; 0.2513 0.5000 0.4313; 0.2521 0.9998 0.4311; 0.5007 0.7487 0.3857; 0.0018 0.2505 0.3856; 0.5003 0.2509 0.3855; 0.0011 0.7494 0.3853; 0.7374 0.9992 0.3414; 0.2379 0.9978 0.3399; 0.7433 0.5021 0.3395; 0.2420 0.5020 0.3394; 0.4869 0.2597 0.2970; 0.9843 0.2586 0.2968; 0.4870 0.7525 0.2965; 0.9845 0.7554 0.2944; 0.8023 0.0360 0.2531; 0.3113 0.0342 0.2512; 0.7608 0.5365 0.2505; 0.2565 0.5021 0.2493; 0.4461 0.7416 0.2130", "H": "0.8435 0.9418 0.7837; 0.5995 0.9035 0.7799; 0.0474 0.2456 0.7739; 0.0255 0.7111 0.7709; 0.5870 0.2104 0.7705; 0.5041 0.6573 0.7663; 0.7057 0.0041 0.7328; 0.1621 0.9809 0.7310; 0.6807 0.4730 0.7289; 0.1668 0.4675 0.7279; 0.9154 0.2169 0.2721; 0.4289 0.2224 0.2711; 0.9102 0.7304 0.2690; 0.4537 0.7535 0.2671; 0.2514 0.4065 0.2337; 0.3350 0.9599 0.2294; 0.7732 0.4605 0.2290; 0.7963 0.9950 0.2260; 0.3464 0.6527 0.2201; 0.5902 0.6913 0.2162", "Zn": "0.3134 0.2378 0.7121; 0.7628 0.7488 0.7089; 0.2643 0.7460 0.7085; 0.8031 0.2458 0.7083; 0.4993 0.4973 0.6592; 0.0035 0.9992 0.6591; 0.5026 0.9978 0.6588; 0.0013 0.4987 0.6588; 0.2476 0.2499 0.6152; 0.7493 0.7497 0.6151; 0.2490 0.7498 0.6150; 0.7467 0.2495 0.6146; 0.0007 0.0001 0.5684; 0.5009 0.5006 0.5683; 0.5009 0.9998 0.5683; 0.0008 0.5000 0.5683; 0.7512 0.7502 0.5231; 0.2512 0.2502 0.5231; 0.2511 0.7500 0.5231; 0.7513 0.2501 0.5230; 0.5012 0.9999 0.4770; 0.0011 0.0001 0.4769; 0.0010 0.4999 0.4769; 0.5010 0.5001 0.4769; 0.2504 0.7494 0.4316; 0.7502 0.2496 0.4316; 0.2503 0.2502 0.4316; 0.7503 0.7497 0.4316; 0.4956 0.9990 0.3853; 0.9981 0.4993 0.3849; 0.4984 0.4992 0.3848; 0.9964 0.9994 0.3847; 0.2513 0.7473 0.3412; 0.7500 0.2481 0.3412; 0.7520 0.7487 0.3409; 0.2480 0.2469 0.3407; 0.5515 0.9953 0.2916; 0.0117 0.4956 0.2915; 0.5104 0.4983 0.2910; 0.0617 0.9871 0.2879"}}, "notes_on_the_results": {"doubts": ["Some of its molecules are on no cation, and can turn at little cost, so its levels and the vacuum's step are those of just one of many nearly tied arrangements."]}, "run_times": ["a crystal's r²SCAN+rVV10 relaxation in VASP, with steps from PET-MAD, 2 runs (2 to 4 atoms): 198 to 283 s each on 8 vCPUs (AMD EPYC).", "a search of the faces with the learned potential PET-MAD, 5 runs (20 to 110 atoms): 39 to 1,271 s each on 16 vCPUs (AMD EPYC, Intel Xeon).", "a film's r²SCAN+rVV10 relaxation in VASP, with steps from PET-MAD (20 atoms): 386 s on 16 vCPUs (Intel Xeon).", "a film's r²SCAN+rVV10 relaxation in VASP, with steps from PET-MAD, 11 runs (110 atoms): 1,640 to 4,747 s each on 32 vCPUs (AMD EPYC, Intel Xeon).", "relaxations with the learned potential PET-MAD, 2 runs (110 atoms): 72 to 74 s each on 8 vCPUs (AMD EPYC).", "a film's single points in VASP, in r²SCAN+rVV10, r²SCAN, PBEsol and the LDA, with Bader's charges by critic2 (110 atoms): 4,440 s on 32 vCPUs (Intel Xeon).", "a film's one-shot HSE06 single point in VASP, after one in r²SCAN+rVV10 (110 atoms): 2,880 s on 32 vCPUs (AMD EPYC).", "a crystal's single points in VASP, in r²SCAN+rVV10, r²SCAN, PBEsol and the LDA, with Bader's charges by critic2, 4 runs (2 to 8 atoms): 131 to 330 s each on 8 vCPUs (AMD EPYC).", "a crystal's one-shot HSE06 single point in VASP, after one in r²SCAN+rVV10 (8 atoms): 331 s on 16 vCPUs (Intel Xeon).", "a crystal's one-shot HSE06 single point in VASP, after one in r²SCAN+rVV10, 3 runs (2 to 4 atoms): 216 to 370 s each on 8 vCPUs (AMD EPYC, Intel Xeon).", "a film's single points in VASP, in r²SCAN+rVV10, r²SCAN, PBEsol and the LDA, with Bader's charges by critic2 (20 atoms): 539 s on 16 vCPUs (AMD EPYC).", "a film's one-shot HSE06 single point in VASP, after one in r²SCAN+rVV10 (20 atoms): 597 s on 16 vCPUs (AMD EPYC).", "a molecule's r²SCAN+rVV10 relaxation in VASP, and its single points in the other functionals (3 atoms): 457 s on 16 vCPUs (AMD EPYC)."]}